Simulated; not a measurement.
{"formula": "Y2Cu3Zn4", "space_group": "Fmmm", "property": "electric field gradients and quadrupole couplings", "method": {"name": "r²SCAN", "program": "dft", "known_error": "In our tests on 74 crystals, 83 quadrupole couplings of various elements lay typically 10% from the measured ones, and within 25% four times in five, though small ones can be far off."}, "notes": ["The gradients are for atoms at rest. Vzz is the tensor's principal value of largest size. A coupling is the size of eQVzz/h, for the isotope's tabulated quadrupole moment Q (Stone, IAEA, INDC(NDS)-0833, 2021). A site's number counts its element's sites in the structure's order."], "caution": "Some of these results are doubtful; see the notes after them.", "values": {"sites": {"Y": {"Vzz_1e21_V_per_m2": -1.67, "asymmetry": 0.07}, "Cu1": {"Vzz_1e21_V_per_m2": -1.6, "asymmetry": 0.58, "Vzz_axis": "along b", "isotope": "63Cu", "quadrupole_coupling_size_MHz": 8.48, "highest_NQR_line_MHz": 4.48}, "Cu2": {"Vzz_1e21_V_per_m2": -0.78, "asymmetry": 0.54, "Vzz_axis": "at 34° to its shortest bond (to Cu)", "isotope": "63Cu", "quadrupole_coupling_size_MHz": 4.13, "highest_NQR_line_MHz": 2.16}, "Zn": {"Vzz_1e21_V_per_m2": -3.72, "asymmetry": 0.39, "isotope": "67Zn", "quadrupole_coupling_size_MHz": 11.0, "highest_NQR_line_MHz": 3.2}}}, "structure": {"cell": {"a": 5.063, "b": 8.958, "c": 13.138}, "sites": [["Y", "8i", 0, 0, 0.3684], ["Cu", "4a", 0, 0, 0], ["Cu", "8e", 0.25, 0.25, 0], ["Zn", "16m", 0, 0.1674, 0.1617]], "relaxed_in": "r²SCAN", "starting_structure": "a calculated one from the Alexandria database"}, "ground_state": {"method": "r²SCAN", "program": "dft", "energy_above_hull_meV_per_atom": 80, "magnetic_order": "none"}, "notes_on_the_results": {"notes": ["By Löwdin's projections, Cu1's d orbitals hold 9.77 electrons, and dxy + dx²−y² − (dxz + dyz)/2 − dz² is 0.00, with z along the axis of Vzz; Cu2's d orbitals hold 9.75 electrons, and dxy + dx²−y² − (dxz + dyz)/2 − dz² is −0.01, with z along the axis of Vzz. These counts move charge from anions to cations, so they compare only between sites with like neighbours, and to about 0.03 electron. A positive imbalance makes Vzz more positive, but uneven p orbitals, which aren't counted, often outweigh it.", "At Y and Zn, a coarser mesh of k-points may change the gradient by up to a quarter, or by 0.04 × 10²¹ V/m² where it is small."]}, "run_times": {"this_property": ["r²SCAN single point with electric field gradients, 2 runs (9 atoms): 16 s (1,280 k-points) and 27 s (2,916 k-points) on 16 vCPUs (AMD EPYC).", "r²SCAN single point (9 atoms, 675 k-points): 49 s on 4 vCPUs (AMD EPYC).", "Together these used 15 vCPU-minutes."]}}